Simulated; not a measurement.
{"formula": "ZrPd3Zn2", "space_group": "P-3m1", "property": "electric field gradients and quadrupole couplings", "method": {"name": "r²SCAN", "program": "our DFT code", "known_error": "In our tests on 74 crystals, 83 quadrupole couplings of various elements lay typically 10% from the measured ones, and within 25% four times in five, though small ones can be far off."}, "notes": ["The gradients are for atoms at rest. Vzz is the tensor's principal value of largest size. A coupling is the size of eQVzz/h, for the isotope's tabulated quadrupole moment Q (Stone, IAEA, INDC(NDS)-0833, 2021). A site's number counts its element's sites in the structure's order."], "caution": "Some of these results are doubtful; see the notes after them.", "structure": {"cell": {"a": 4.433, "c": 10.958}, "sites": [["Zr", "2d", "1/3", "2/3", 0.1742], ["Pd", "2c", 0, 0, 0.2695], ["Pd", "2d", "1/3", "2/3", 0.4237], ["Pd", "2d", "1/3", "2/3", 0.9201], ["Zn", "1a", 0, 0, 0], ["Zn", "1b", 0, 0, 0.5], ["Zn", "2d", "1/3", "2/3", 0.6651]], "relaxed_in": "r²SCAN", "starting_structure": "a calculated one from the Alexandria database"}, "values": {"sites": {"Zr": {"Vzz_1e21_V_per_m2": -1.28, "asymmetry": 0.0, "isotope": "91Zr", "quadrupole_coupling_size_MHz": 5.45, "highest_NQR_line_MHz": 1.64}, "Pd1": {"Vzz_1e21_V_per_m2": -1.73, "asymmetry": 0.0, "isotope": "105Pd", "quadrupole_coupling_size_MHz": 27.5, "highest_NQR_line_MHz": 8.26}, "Pd2": {"Vzz_1e21_V_per_m2": 7.33, "asymmetry": 0.0, "isotope": "105Pd", "quadrupole_coupling_size_MHz": 117, "highest_NQR_line_MHz": 35.1}, "Pd3": {"Vzz_1e21_V_per_m2": null}, "Zn1": {"Vzz_1e21_V_per_m2": 2.11, "asymmetry": 0.0, "Vzz_axis": "along c (towards a neighbouring Pd)", "isotope": "67Zn", "quadrupole_coupling_size_MHz": 6.24, "highest_NQR_line_MHz": 1.87}, "Zn2": {"Vzz_1e21_V_per_m2": -1.9, "asymmetry": 0.0, "Vzz_axis": "along c (towards a neighbouring Pd)", "isotope": "67Zn", "quadrupole_coupling_size_MHz": 5.62, "highest_NQR_line_MHz": 1.69}, "Zn3": {"Vzz_1e21_V_per_m2": 1.21, "asymmetry": 0.0, "Vzz_axis": "along c (towards a neighbouring Pd)", "isotope": "67Zn", "quadrupole_coupling_size_MHz": 3.58, "highest_NQR_line_MHz": 1.07}}}, "ground_state": {"method": "r²SCAN", "program": "our DFT code", "energy_above_hull_meV_per_atom": 43, "magnetic_order": "none"}, "notes_on_the_results": {"notes": ["In 10²¹ V/m², Vzz comes out as −0.12 (asymmetry 0.00) at Pd3. That isn't given as a value, since it changes much with the k-points.", "The gradient at Pd1 and Pd2 is what is left of large parts that cancel. In our repeats of gradients over 0.3 × 10²¹ V/m² that passed our other checks, our DFT code's and VASP's sizes differed by over a quarter at 3 of 36 sites of Pd and 12 of 55 of Pt.", "At Zr, Pd1 and Pd2, a coarser mesh of k-points may change the gradient by up to a quarter, or by 0.04 × 10²¹ V/m² where it is small."]}, "run_times": {"this_property": ["Our DFT code, r²SCAN single point with electric field gradients (12 atoms, 1,125 k-points): 7 s on 16 vCPUs (AMD EPYC).", "Our DFT code, r²SCAN single point with electric field gradients (12 atoms, 605 k-points): 19 s on 4 vCPUs (AMD EPYC).", "Together these used 3.1 vCPU-minutes."]}}